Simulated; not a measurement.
{"formula": "K2CaMnBr6", "space_group": "R-3", "property": "relaxed structure and formation energy", "method": {"name": "r²SCAN+U+rVV10 (U = 1.7 eV on Mn)", "program": "dft", "known_error": "On oxides and halides with a U in our tests, it missed measured formation enthalpies by 0.03 eV per atom and volumes by 2% on average. Its competing phases and elements may have used any of our builds. Put on one zero, their energies agreed within 0.13 meV per atom in nine of ten, but about one magnetic run in fifty ended in another state."}, "notes": ["A learned potential took the relaxation's first steps, and DFT finished it. No distortion of lower symmetry was looked for, except any that an order of spins or orbitals brings, so the crystal may be unstable against one.", "The hull is built from a list of measured and predicted phases of these elements, in the same method. Most of those were relaxed by a learned potential and then loosely by DFT, which in a few left the potential's cell as it was.", "The energies of the metals with a U, and of O₂, F₂ and Cl₂, each have a shift that is fitted to measured formation enthalpies.", "The formation energy is relative to bcc K, fcc Ca, Mn's fitted energy and solid Br₂.", "Our list of phases has no other structure of this formula, so none was compared.", "Its gap is called direct or indirect in the zone of the magnetic cell, which is twice as large as the crystal's primitive cell and folds its bands.", "In our tests on five chlorides and bromides, the gap in r²SCAN with a U was up to 1.5 eV too narrow.", "r²SCAN+U+rVV10 can choose the wrong magnetic order, or give one to a crystal that really has none."], "structure": {"cell": {"a": 7.709, "c": 18.293}, "sites": [["K", "6c", 0, 0, 0.2649], ["Ca", "3a", 0, 0, 0], ["Mn", "3b", 0, 0, 0.5], ["Br", "18f", 0.0145, 0.4259, 0.2491]], "relaxed_in": "r²SCAN+U+rVV10 (U = 1.7 eV on Mn)", "before_relaxation": {"source": "a calculated one from the Alexandria database", "space_group": "R-3", "cell": {"a": 7.793, "c": 18.721}, "sites": [["K", "6c", 0, 0, 0.2672], ["Ca", "3a", 0, 0, 0], ["Mn", "3b", 0, 0, 0.5], ["Br", "18f", 0.0163, 0.4306, 0.2487]]}}, "values": {"formation_energy_eV_per_atom": -1.851, "energy_above_hull_meV_per_atom": 38, "band_gap_eV": 4.5, "gap_is_direct": false, "least_direct_gap_eV": 4.52, "density_g_per_cm3": 3.45, "volume_Å3_per_atom": 31.39, "magnetic_order": "antiferromagnetic", "kind_of_order_is_decided_in_this_method": true, "net_moment_μB_per_formula_unit": 0.0, "dimensions_of_bonding": 3, "is_polar": false, "nearest_neighbours_Å": {"Mn–Br": 2.68, "Ca–Br": 2.86, "K–Br": 3.24}, "neighbours": {"K": "9 Br (3 at 3.24, 3 at 3.57 and 3 at 4.09 Å) [3 more Br at 4.49 Å]", "Ca": "6 Br at 2.86 Å [CaBr₆ octahedron, angles 86 to 94°]", "Mn": "6 Br at 2.68 Å [MnBr₆ octahedron]", "Br": "1 Mn at 2.68 Å, 1 Ca at 2.86 Å and 3 K (1 at 3.24, 1 at 3.57 and 1 at 4.09 Å)"}, "lowest_mixture_of_other_formulas": [{"formula": "KCaBr3", "space_group": "Cmcm", "share_of_atoms": 0.5, "formation_energy_eV_per_atom": -2.205, "structure_is_from": "the Materials Project"}, {"formula": "KMnBr3", "space_group": "Pnma", "share_of_atoms": 0.5, "formation_energy_eV_per_atom": -1.572, "structure_is_from": "the Materials Project"}], "energy_above_that_mixture_meV_per_atom": 38}, "notes_on_the_results": {"notes": ["Through its 6 Br, Ca shares corners with 6 Mn. Through its 6 Br, Mn shares corners with 6 Ca. That count leaves out K.", "The spins lie 7.5 Å or more apart and hardly couple, so they would be paramagnetic at all but the lowest temperatures.", "Occupations of the d shells' natural orbitals, out of 1 for each spin, with U = 1.7 eV on Mn: Mn, majority 1.00 × 5 and minority 0.09 × 2, 0.03, 0.02 × 2."]}, "run_times": {"relaxation_and_ground_state": ["The learned potential PET-OMat, first guess at the structure, which DFT may not use (10 atoms): 7 s on 4 vCPUs (AMD EPYC).", "r²SCAN+U+rVV10 single point, 4 runs (10 atoms, spin-polarised): from 6 s (3×3×3 k-mesh, light settings) to 10 s (3×3×3 k-mesh) on 4 vCPUs, summing to 32 s.", "r²SCAN+U+rVV10 single point, 6 runs (spin-polarised): from 7 s (20 atoms, 25 k-points, light settings) to 14 s (20 atoms, 32 k-points, light settings) on 16 vCPUs, summing to 61 s.", "r²SCAN+U+rVV10 relaxation (10 atoms, 3×3×3 k-mesh, spin-polarised, 4 steps): 5 s on 16 vCPUs (AMD EPYC).", "r²SCAN+U+rVV10 single point with band energies, 3 runs (20 atoms, 64 k-points, spin-polarised): from 16 s (bands at 40 k-points) to 29 s (bands at 35 k-points) on 16 vCPUs, summing to 65 s.", "Together these used 38 vCPU-minutes."]}}